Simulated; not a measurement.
{"formula": "ZrRu3Ga2", "space_group": "P-3m1", "property": "optical response and colour of a metal", "method": {"name": "r²SCAN", "program": "dft", "known_error": "In our tests on 21 metals, its reflectance near 633 nm missed the measured one by 4 percentage points in the median, but by 19 to 28 in copper, TiN and AuAl₂, and in an earlier test by 38 in VN."}, "notes": ["The spectrum is that of independent particles, without local fields or spin–orbit coupling. The free electrons' damping isn't calculated, but taken as 0.1 eV. The transitions between bands are smeared by 0.1 eV, and their lifetimes, which would smooth peaks and dips, are left out.", "A reflectance is a flat surface's at normal incidence, and the colour is that of its mirror reflection in daylight. They and ε are means over polarisations. The film is free-standing and has that mean ε, and the sunlight is AM1.5G. The sphere is far smaller than the wavelength, and a value for a range is a mean over photon energy. The dip is the lowest clear local minimum from 390 to 750 nm, and its place is only rough.", "The lowest plasmon is taken as the first energy at which ε₁ rises through zero with an ε₂ under 2, or under 5 if that zero is sharp. The strongest peak of energy loss can lie far higher. Over 8 eV ε₁ often grazes zero, so the plasmon can be many eV wide, and another zero could have counted. Its energy hasn't been tested against measurement."], "values": {"unscreened_plasma_energy_of_free_electrons_eV": 4.26, "least_unscreened_plasma_energy_over_polarisations_eV": 3.75, "polarisation_of_plasmon_and_onset": "across c", "lowest_plasmon_eV": 20.85, "interband_onset_eV": null, "reflectance_percent": {"450 nm": 49, "550 nm": 46, "633 nm": 47, "650 nm": 47}, "permittivity_at_633_nm": {"ε1": 9.0, "ε2": 18}, "dip_in_reflectance": {"wavelength_nm": 580, "reflectance_percent": 44}, "interband_ε2": {"0.5 eV": 52, "0.75 eV": 28, "1 eV": 17, "1.25 eV": 17, "1.5 eV": 16, "2 eV": 17, "3 eV": 19, "5 eV": 14}, "colour_CIELAB": {"L*": 74, "a*": 0, "b*": -3, "C*": 3}, "sunlight_absorbed_by_an_opaque_piece_percent": 49, "daylight_through_a_10_nm_film_percent": 25, "width_of_hyperbolic_range_eV": 0.0, "absorption_of_a_small_sphere_in_water_um2_per_um3": {"400 to 700 nm": 9.7, "700 to 1350 nm": 6.2}, "mean_interband_ε2_from_800_to_2500_nm": 23}, "structure": {"cell": {"a": 4.395, "c": 5.274}, "sites": [["Zr", "1a", 0, 0, 0], ["Ru", "1b", 0, 0, 0.5], ["Ru", "2d", "1/3", "2/3", 0.1916], ["Ga", "2d", "1/3", "2/3", 0.6834]], "relaxed_in": "r²SCAN", "starting_structure": "a guess, made by putting other elements into another crystal's structure, and relaxing or resizing it with learned potentials"}, "ground_state": {"method": "r²SCAN", "program": "dft", "energy_above_hull_meV_per_atom": 0, "magnetic_order": "none"}, "notes_on_the_results": {"notes": ["The free electrons' plasma energy is 4.26 eV (4.5 across c and 3.8 along c). The plasmon is given for light polarised across c, where the crystal conducts best. That polarisation's ε₁ first rises through zero at 1.02 eV, but with an ε₂ of 16 that is too damped to count as a plasmon. The lowest zero that is sharp, or has little loss, is the plasmon at 20.85 eV.", "Up to 8 eV, the mean ε₂ of the transitions between bands has a local peak of 20 at 2.8 eV. For light polarised across c, the ε₂ of the transitions between bands is already over 1 at 0.3 eV, the lowest energy that is looked at, so no onset is given. A clear window, in which it stays under 1 just above the plasmon, is looked for only where the plasmon lies under 5 eV.", "The absorption of a small sphere of it in water has no strong, clear peak between 0.5 and 5 eV, but rises to 39 μm² per μm³ by 5 eV. The sphere's plasmon needs ε₁ near −3.5 and a small ε₂.", "From 1.02 eV to 1.17 eV, ε₁ is negative for one polarisation and positive for another, and that is the widest of several such stretches. But to count as hyperbolic it has to be larger in size than ε₂ in both, and no such range is 0.05 eV wide. Within that stretch it comes nearest at 1.10 eV, where ε is 3.1 + 17i across c and −3.9 + 20i along c."]}, "run_times": {"this_property": ["r²SCAN single point with independent-particle optics (6 atoms, 800 k-points, 92 bands, k·p interpolation between the k-points): 59 s on 4 vCPUs (AMD EPYC)."]}}